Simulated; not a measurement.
{"defect": "O in place of C", "place": "0.5 Å into the 4H-SiC from interface 1, the Si face, (0001), of 4H-SiC under SiO₂", "stack": "SiO₂ on the polar faces of 4H-SiC", "series": ["an impurity on one C site of 4H-SiC (at atom C162) in a stack of SiO₂ on the polar faces of 4H-SiC, by its element"], "model": "The clean cell has 282 atoms and is 11.1 × 11.1 Å in the plane. It repeats 15 Å of 4H-SiC and 11 Å of amorphous SiO₂, with no vacuum. In the plane the 4H-SiC has r²SCAN's lattice constant (a = 3.078 Å). The film is one small, fully bonded network of about 2.2 g/cm³, which stands in for the glass. Interface 1 has 11 Si–O bonds to the film, with one C adatom on three Si. Interface 2 has eight C–Si and three C–O bonds to the film. The cell is one of 48 networks that were annealed by switching bonds under a model of springs, with eight H atoms on chosen sorts of site. The learned potential PET-MAD relaxed the lowest, and r²SCAN chose among eight for a low energy, a clean gap, a small field in the channel and a usual density. The cell was aged until 47 anneals and pushes with PET-MAD proposed nothing that r²SCAN put 0.01 eV lower. r²SCAN then relaxed its atoms and its period. A real interface has many local structures, and this is only one.", "method": "Plane-wave PAW DFT in our DFT code, with waves that fade out about a cutoff of 510 eV and end at 561, the one k-point (¼, ¼, ¼) and 0.01 eV of Gaussian smearing. The meta-GGA r²SCAN and the screened hybrid HSE06 each relaxed all the atoms, at a fixed lattice. The learned potential PET-MAD, which knows no charge, relaxed 52 starts near this site and proposed 16 forms. Rough neutral single points, and then the relaxed states' orbitals, suggested which charges could be stable with the Fermi level between about -1.6 and 4.7 eV on HSE06's scale below. No charge past ±4 was tried, nor past ±2 in a cell that differs from the clean one only by an O atom or an added H. r²SCAN relaxed the likeliest forms, and some that were built by rule, with the charge +2, +1 or 0. In each charge that it held, it also relaxed any new form among the lowest two that another learned potential found from those forms and 32 or more distortions. That search had two rounds, whose starts and forms are counted together, repeats included. The second had more and other distortions, and handed up to twice as many forms to r²SCAN. HSE06 relaxed the lowest of them and further starts, with the charge +2, +1 or 0. Each charge's lowest state was then solved again, in every functional, with a free spin and a search for lower electronic states. A charge counts only if it stays at the defect. Its periodic images are removed by this study's own solution of Komsa and Pasquarello's model, with a Gaussian charge and a fitted dipole between layers of calculated permittivity, lined up at the far atoms. As a check, HSE06 relaxed each state again in a cell of twice the area, without that search. A layer's band edges are calculated apart, in the same functional on a k-mesh, and lined up by the potential at its inner atoms. They are the bulk material's, and lack a thin layer's confinement, though a monolayer's are those of the lone sheet. A crystal's have r²SCAN's shift from spin–orbit coupling, which nothing else has, and a glass's lie in the tails of its bands. No energy has vibrations or temperature.", "known_errors": "Against 10 measured levels of dangling bonds at Si and SiC under SiO₂, HSE06 was 0.58 eV off on average (28% of the gap). That failed our check, as it did no better between like cases than predicting no change. On Si its +1/0 levels were on average 0.31 eV too low (28%), and its 0/−1 levels 0.13 eV too high (12%). On SiC those of a C adatom over a second-layer C, which may not be the measured centre, were 2.01 eV too high (62%). On the hollow site, which was tried afterwards, its +1/0 level was 0.43 eV too low (13%), and its 0/−1 level 0.92 eV too high (28%). Against 46 measured levels of main-group defects in bulk crystals, placed in the middle of such stacks' channels, HSE06 gave a value for 43, and was 0.13 eV off on average (7% of the gap). That missed our marks, but beat predicting no change between like cases. Against 24 measured levels of transition metals placed likewise, HSE06 was 0.18 eV off on average (13% of the gap). That passed our check. Against 9 measured levels in insulators, which are less surely assigned, HSE06 gave a value for 7, and was 0.54 eV off on average (8% of the insulator's calculated gap), mostly too low. That missed our marks, but beat predicting no change between like cases. Against 36 measured valence offsets at insulators, HSE06 was 0.73 eV off on average (36% of their size), mostly too low. That missed our marks, but beat predicting no change between like cases. HSE06's isotropic hyperfine couplings were a median of 22% from 9 measured ones. That missed our marks, but beat predicting no change between like cases. This stack's HSE06 barrier for holes from 4H-SiC into amorphous SiO₂, at its (0001) face, is 0.64 eV (23%) under the median of 4 laboratories' measurements, which span 1.1 eV. This stack's HSE06 barrier for electrons from the valence edge of 4H-SiC into amorphous SiO₂, at its (0001) face, is 0.72 eV (12%) under one laboratory's measurement. A 4×4 k-mesh moved r²SCAN's formation energies of seven defects by up to 0.03 eV (about 1%) in a stack on Si that is 12 Å wide, and a Si vacancy's by 0.18 eV (about 5%) in one of 11 Å. The search for forms had one round unless the method says two, and it can miss a lower one, above all in a glass. After one round, a harder search put some charge over 0.1 eV lower in r²SCAN in 18 of 70 random defects, by 0.55 eV on average (19% of those formation energies) and up to 1.3. After two, a third round did so in 8 of 50 others, by 0.47 eV on average (23% of those formation energies) and up to 1.0. A state with fewer than two unpaired electrons had our DFT code's light search for lower electronic states, and its standard one lowered none of 180 such states. In 139 defects, VASP's r²SCAN levels on the same structures differed by 0.02 eV on average (0.8% of the first layer's HSE06 gap).", "notes": ["In charge +1 it lies 1.5 Å into the 4H-SiC from interface 1, the Si face, (0001), of 4H-SiC under SiO₂."], "conventions": "Edges, levels and orbitals count from each functional's own valence edge of 4H-SiC, where that layer comes nearest to the defect. A formation energy has the Fermi level there, and exchanges atoms with O₂ molecules and graphite. A solid element has its r²SCAN structure, a dense k-mesh, and no spin unless it's Cr, Mn, Fe, Co or Ni. Atoms keep their numbers in the clean stack. The near atoms' places count from the defect's centre, with z across the layers. Each is at its periodic image nearest that, so a bond may cross the cell's edge. An IAO charge is an atom's charge in our DFT code's intrinsic atomic orbitals. A distortion includes any shift of whole layers against each other, which so small a cell can exaggerate.", "the_site_in_the_clean_stack_in_HSE06": {"atoms": [{"atom": "C162", "bonds_angstrom": ["Si 1.882", "Si 1.891", "Si 1.922", "Si 1.931"], "bond_angles_degrees": [106.9, 107.0, 109.6, 110.1, 110.4, 112.5], "iao_charge": -1.08}]}, "band_edges_eV": {"HSE06": {"4H-SiC": {"valence": 0.0, "conduction": 3.13}, "amorphous SiO₂": {"valence": -2.18, "conduction": 5.29}}, "HISS": {"4H-SiC": {"valence": 0.0, "conduction": 3.67}, "amorphous SiO₂": {"valence": -2.56, "conduction": 5.99}}, "TASK": {"4H-SiC": {"valence": 0.0, "conduction": 2.96}, "amorphous SiO₂": {"valence": -2.02, "conduction": 6.48}}, "r²SCAN": {"4H-SiC": {"valence": 0.0, "conduction": 2.6}, "amorphous SiO₂": {"valence": -1.76, "conduction": 4.6}}, "G₀W₀ from HSE06, in the bulk crystal, on HSE06's scale, with no like correction to the defect's levels": {"known_error": "G₀W₀'s edges aren't shown to be better than the hybrids'. It has no vertex terms or vibrations, its gap of Si is 1.41 eV, or 26% over the 1.12 measured at room temperature, and a start from r²SCAN made seven crystals' gaps 6 to 15% narrower.", "4H-SiC": {"valence": -0.68, "conduction": 3.01}}}, "lowest held charges as the Fermi level rises through the gap of 4H-SiC": {"HSE06": ["+2", "+1", "0"], "HISS": ["+2", "+1", "0"], "TASK": ["+2", "+1", "0"], "r²SCAN": ["+2", "+1", "0"]}, "charge_transition_levels": [{"charges": "+2/+1", "eV": {"HSE06": 1.5, "HISS": 1.76, "TASK": 1.26, "r²SCAN": 1.06}, "against 4H-SiC": {"in the gap": ["HSE06", "HISS", "TASK", "r²SCAN"]}, "in_HSE06": {"both_charges_can_be_the_lowest": true, "mass_weighted_distortion_angstrom_root_u": 2.6, "from the edges of 4H-SiC, eV": {"over_valence": 1.5, "under_conduction": 1.64}, "from the edges of amorphous SiO₂, eV": {"over_valence": 3.67, "under_conduction": 3.8}, "at the fixed atoms of charge +2": {"vertical_level_eV": 2.36, "relaxation_energy_eV": 0.86}, "at the fixed atoms of charge +1": {"vertical_level_eV": 0.41, "relaxation_energy_eV": 1.08}, "eV in a cell of twice the area": 1.46}}, {"charges": "+1/0", "eV": {"HSE06": 1.97, "HISS": 2.41, "TASK": 1.85, "r²SCAN": 1.64}, "against 4H-SiC": {"in the gap": ["HSE06", "HISS", "TASK", "r²SCAN"]}, "in_HSE06": {"both_charges_can_be_the_lowest": true, "mass_weighted_distortion_angstrom_root_u": 7.4, "note": "The two charges differ in their bonds, so the distortion and any relaxation energy include that rebonding, which may have a barrier.", "from the edges of 4H-SiC, eV": {"over_valence": 1.97, "under_conduction": 1.17}, "from the edges of amorphous SiO₂, eV": {"over_valence": 4.15, "under_conduction": 3.32}, "at the fixed atoms of charge 0": {"vertical_level_eV": 0.12, "relaxation_energy_eV": 1.85}, "eV in a cell of twice the area": 1.98}}], "U = E(q+1) + E(q−1) − 2E(q), in eV, by q": {"+1": {"HSE06": 0.47, "HISS": 0.65, "TASK": 0.59, "r²SCAN": 0.58}}, "charge_states": [{"charge": "+2", "formation_energy_eV": {"HSE06": -3.98, "HISS": -4.72, "r²SCAN": -3.33}, "in_HSE06": {"net_spin_moment_mu_B": 0, "atoms": [{"atom": "O283", "bonds_angstrom": {"Si167": 1.833, "Si169": 1.876, "Si147": 1.906}, "bond_angles_degrees": [113.6, 114.3, 116.6], "iao_charge": -0.79}], "new_bonds_angstrom": {"Si147–O283": 1.91, "Si167–O283": 1.83, "Si169–O283": 1.88}, "largest_move_of_a_host_atom_angstrom": {"within 5 Å": 0.52, "beyond": 0.25}, "localised_orbitals": [{"eV": 2.1, "spin": "both", "filling": 0.0, "share_on_the_near_atoms": 0.6, "largest_shares": {"Si174": 0.3, "O283": 0.07, "O241": 0.05, "C161": 0.05}}], "included_correction_for_periodic_images_eV": 0.4, "near_atoms_angstrom": {"O283": [0.63, 0.49, -0.91], "Si167": [-0.73, 1.52, -0.24], "O238": [-0.84, 1.18, 1.34], "Si174": [-0.03, -2.01, 0.03], "Si169": [2.34, 0.82, -0.21], "O253": [2.01, 0.73, 1.35], "O241": [-0.21, -2.03, 1.6], "C156": [-1.6, -1.99, -0.85], "C151": [-2.37, 0.98, -0.92], "Si147": [0.58, 0.3, -2.81], "Si172": [-2.86, -0.72, -0.27], "O225": [-2.8, -0.58, 1.36], "C161": [1.45, -2.72, -0.72], "Si219": [-2.3, 0.82, 2.05], "C154": [-0.29, 3.25, -0.71], "C131": [-1.12, -0.23, -3.33], "Si141": [-1.55, -1.97, -2.76]}}, "change of HSE06's formation energy in a cell of twice the area, eV": 0.0}, {"charge": "+1", "formation_energy_eV": {"HSE06": -2.48, "HISS": -2.96, "r²SCAN": -2.27}, "in_HSE06": {"net_spin_moment_mu_B": 1, "atoms": [{"atom": "O283", "bonds_angstrom": {"Si167": 1.818, "Si147": 1.834, "Si169": 1.837}, "bond_angles_degrees": [116.9, 118.0, 118.1], "iao_charge": -0.79}, {"atom": "Si174", "bonds_angstrom": {"O241": 1.623, "C156": 1.888, "C161": 1.909}, "bond_angles_degrees": [105.9, 110.9, 114.1], "iao_charge": 0.98, "iao_charge_in_the_clean_stack": 1.29}], "new_bonds_angstrom": {"Si147–O283": 1.83, "Si167–O283": 1.82, "Si169–O283": 1.84}, "largest_move_of_a_host_atom_angstrom": {"within 5 Å": 0.49, "beyond": 0.36}, "hirshfeld_spins": {"Si174": 0.51}, "hyperfine_couplings_MHz": [{"atom": "Si174", "isotope": "Si-29", "isotropic": -768.9, "principal_values": [-903.7, -702.6, -700.4]}, {"atom": "O283", "isotope": "O-17", "isotropic": -86.2, "principal_values": [-104.2, -77.2, -77.1]}, {"atom": "O241", "isotope": "O-17", "isotropic": -49.4, "principal_values": [-69.4, -40.2, -38.5]}, {"atom": "C161", "isotope": "C-13", "isotropic": 43.7, "principal_values": [37.5, 38.2, 55.5]}], "localised_orbitals": [{"eV": 0.83, "spin": "up", "filling": 1.0, "share_on_the_near_atoms": 0.62, "largest_shares": {"Si174": 0.45, "O283": 0.09, "C161": 0.08, "C156": 0.08}}], "included_correction_for_periodic_images_eV": 0.1, "near_atoms_angstrom": {"O283": [0.68, 0.64, -1.01], "Si167": [-0.72, 1.53, -0.25], "Si174": [0.02, -1.78, 0.11], "O238": [-0.84, 1.24, 1.34], "Si169": [2.34, 0.83, -0.24], "O253": [2.0, 0.77, 1.33], "C156": [-1.6, -2.01, -0.84], "C151": [-2.36, 0.98, -0.92], "O241": [-0.3, -2.25, 1.64], "Si147": [0.59, 0.33, -2.81], "Si172": [-2.83, -0.74, -0.28], "O225": [-2.77, -0.57, 1.35], "Si219": [-2.28, 0.82, 2.04], "C161": [1.44, -2.74, -0.72], "C154": [-0.29, 3.27, -0.72], "C131": [-1.1, -0.22, -3.33], "Si141": [-1.55, -1.96, -2.72]}}, "change of HSE06's formation energy in a cell of twice the area, eV": -0.04, "higher_forms_without_the_electronic_search": {"r²SCAN": [{"eV_higher": 0.48, "net_spin_moment_mu_B": 1, "new_bonds_angstrom": {"Si167–O283": 1.83, "Si169–O283": 1.93, "Si174–O283": 1.82}}, {"eV_higher": 0.77, "net_spin_moment_mu_B": 1, "new_bonds_angstrom": {"Si147–O283": 1.92, "Si167–O283": 1.81, "Si174–O283": 1.93}}]}}, {"charge": "0", "formation_energy_eV": {"HSE06": -0.51, "HISS": -0.55, "r²SCAN": -0.64}, "in_HSE06": {"net_spin_moment_mu_B": 0, "atoms": [{"atom": "O283", "bonds_angstrom": {"Si174": 1.651, "Si167": 1.677}, "bond_angles_degrees": [147.1], "iao_charge": -0.88}], "new_bonds_angstrom": {"Si167–O283": 1.68, "Si174–O283": 1.65}, "largest_move_of_a_host_atom_angstrom": {"within 5 Å": 0.37, "beyond": 0.25}, "localised_orbitals": [{"eV": 0.33, "spin": "both", "filling": 1.0, "share_on_the_near_atoms": 0.57, "largest_shares": {"Si147": 0.22, "Si169": 0.18, "O283": 0.1, "C125": 0.07}}], "included_correction_for_periodic_images_eV": 0.0, "near_atoms_angstrom": {"O283": [0.0, 0.0, 0.0], "Si174": [-0.07, -1.65, 0.05], "Si167": [-0.85, 1.44, -0.03], "Si169": [2.27, 0.8, -0.45], "O238": [-1.15, 1.62, 1.56], "O253": [2.09, 0.82, 1.2], "O241": [-0.25, -2.07, 1.6], "C156": [-1.64, -2.02, -0.83], "C151": [-2.45, 1.0, -0.86], "Si147": [0.8, 0.35, -2.66], "Si172": [-2.87, -0.73, -0.25], "C161": [1.4, -2.64, -0.71], "O225": [-2.78, -0.53, 1.39], "C154": [-0.27, 3.15, -0.69], "Si219": [-2.5, 0.91, 2.13], "C131": [-1.02, -0.2, -3.26], "Si141": [-1.52, -1.94, -2.7]}}, "change of HSE06's formation energy in a cell of twice the area, eV": -0.03, "higher_forms_without_the_electronic_search": {"r²SCAN": [{"eV_higher": 0.14, "net_spin_moment_mu_B": 0, "new_bonds_angstrom": {"Si169–O283": 1.69, "Si174–O283": 1.66}}, {"eV_higher": 0.32, "net_spin_moment_mu_B": 0, "new_bonds_angstrom": {"Si147–O283": 1.69, "Si167–O283": 2.15, "Si169–O283": 1.7}}, {"eV_higher": 1.17, "net_spin_moment_mu_B": 0, "new_bonds_angstrom": {"Si147–O283": 1.9, "Si167–O283": 1.81, "Si174–O283": 1.9}}]}}], "to_add_to_HSE06's_formation_energies_eV": {"with C from 4H-SiC that is in equilibrium with the element Si": -0.55, "with O from amorphous SiO₂ that is in equilibrium with the element Si": 4.29}, "agreement_of_the_functionals": {"formation_energies_of_one_sign": "3 of 3"}, "run_times": ["r²SCAN relaxation in our DFT code (282 atoms): 48 s on 16 vCPUs (AMD EPYC).", "search of the defect's forms with the learned potential PET-MAD, 2 runs (282 atoms): 508 to 545 s each on 16 vCPUs (AMD EPYC).", "r²SCAN single point with a search for lower states in our DFT code (282 atoms): 100 s on 16 vCPUs (AMD EPYC).", "r²SCAN rough single points on the proposed forms in our DFT code, 2 runs (282 atoms): 96 to 101 s each on 16 vCPUs (AMD EPYC 9755).", "r²SCAN relaxation in our DFT code, 15 runs (282 atoms): 10 to 18 s each on one H100.", "relaxations with a learned potential, and not DFT, 6 runs (282 atoms): 8 to 16 s each on one shared H100.", "r²SCAN single point with a search for lower states in our DFT code, 3 runs (282 atoms): 11 to 13 s each on one H100.", "HSE06 relaxation in our DFT code (282 atoms): 221 s on 16 vCPUs (AMD EPYC).", "HSE06 single point with a search for lower states in our DFT code (282 atoms): 29 s on one H200.", "HSE06 relaxation in our DFT code, 6 runs (282 to 564 atoms): 14 to 61 s each on one H100.", "HSE06 single point with a search for lower states in our DFT code, 6 runs (282 atoms): 31 to 41 s each on one H100.", "HISS single point with a search for lower states in our DFT code, 3 runs (282 atoms): 46 to 77 s each on one H100.", "HISS single point with a search for lower states in our DFT code (282 atoms): 53 s on one H200.", "TASK single point with a search for lower states in our DFT code, 3 runs (282 atoms): 11 to 13 s each on one H100.", "TASK single point with a search for lower states in our DFT code (282 atoms): 84 s on 16 vCPUs (AMD EPYC).", "HSE06 relaxation in our DFT code (564 atoms): 32 s on one H200."]}